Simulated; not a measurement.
{"formula": "HgCd2SeS2", "space_group": "Cmc2_1", "property": "point defect", "of": {"defect": "Tb on Hg's site"}, "method": {"name": "HSE06 supercell at one k-point, with the atoms held where r²SCAN+rVV10 left them after a search in PBEsol, and corrected for its size, with the 4f electrons of Tb held in the core, as many as Tb³⁺ has", "program": "VASP 6.6.1, with our DFT code for the band gap and the permittivities, and pydefect 0.10.1 for the correction", "known_error": "This sort of defect wasn't checked systematically, but donors' levels deeper than 0.1 eV were 0.3 eV from measured ones on average, and anion vacancies' 0.5 eV; any level at which the 4f shell of Tb gains or loses an electron is missing, and so is any charge that needs one."}, "notes": ["Charges from +1 to −1 were calculated, in a supercell of 48 atoms whose images lie 10.0 Å apart. There, at one mean-value k-point, away from Γ, VASP relaxed eleven defect structures with PBEsol, and then, with r²SCAN+rVV10, the best at each charge that the defect held. A relaxation stops, often at its first step in the second functional, once it is predicted to gain under 4 meV more in the first or 8 meV in the second, and that gain is counted. One that runs out of steps may have up to 50 meV left. The size correction (after Kumagai and Oba) uses a static permittivity of 11.2 to 13.3 by axis.", "Only the nearest neighbours are listed, so longer bonds may be left out.", "A shallow level's depth isn't the hybrid's own, since the model takes its mass and permittivity from the study in r²SCAN.", "The remaining notes are on the crystal's structure and ground state.", "Without spin–orbit coupling, a narrow gap in r²SCAN+rVV10 of a compound of Sb, Te, Hg or Tl can be too wide as well as too narrow."], "caution": "Some of these results are doubtful; see the notes after them.", "structure": {"cell": {"a": 12.623, "b": 7.278, "c": 6.87}, "sites": [["Hg", "4a", 0, 0.1774, 0], ["Cd", "8b", 0.1722, 0.3383, 0.4831], ["Se", "4a", 0, 0.1718, 0.6115], ["S", "8b", 0.1696, 0.3363, 0.114]], "relaxed_in": "r²SCAN+rVV10", "starting_structure": "a calculated one from the Alexandria database"}, "values": {"host_band_gap_eV": 1.39, "stable_charges": [1, 0], "transition_levels": [{"charges": "+1/0", "above_valence_band_eV": 1.38, "below_conduction_band_eV": 0.01, "kind": "shallow donor"}]}, "ground_state": {"method": "r²SCAN+rVV10", "program": "our DFT code", "energy_above_hull_meV_per_atom": 29, "magnetic_order": "none"}, "notes_on_the_results": {"notes": ["VASP then ran HSE06 on two of the defect's structures and on the perfect cell, with the atoms held. Those are the states that were stable in r²SCAN or might become so, and the hybrid hasn't tested any other charge. The valence-band top is the perfect cell's highest level, moved by r²SCAN's step from its k-point to the true top, and the gap of 1.4 eV is HSE06's by our DFT code. These values leave out spin–orbit coupling, which narrows the ground state's gap by 0.03 eV.", "As the Fermi level rises through the gap, the defect's charge goes from +1 to 0. (+1/0) is shallow: no deeper state of its electron was found, and a hydrogen-like model with a calculated band mass of 0.11 free-electron masses binds it by roughly 0.011 eV. No negative state was found to be stable in the gap.", "Counting from the valence-band top, the study from r²SCAN+rVV10's energies, in the same gap, has (+1/0) shallow, about 0.011 eV from the conduction-band bottom by a hydrogen-like model.", "At a charge of +1, it has 2 S at 2.61 Å and 2 Se at 2.74 Å, where Hg had 2 S at 2.56 Å and 2 Se at 2.66 Å.", "In HSE06 some of the charge is in a band at a charge of 0, so that state is left out.", "The 4f electrons of Tb are held in the core, so any band edge, level or trapping that they would bring is left out. At a charge of −1 the extra electrons spread widely from each of the search's usual starting structures that settled in PBEsol, whose conduction band lies too low. So four distorted starting structures were relaxed again at a k-point where that band lies 0.90 eV higher. The lowest structure that kept those electrons localised was relaxed in r²SCAN+rVV10 at the usual k-point, and kept them there too.", "These further numbers aren't settled. A state at a charge of 0 isn't counted, since some of the charge is in a band. If it is counted, then by HSE06's own states, at +1 and 0, (+1/0) lies 0.84 eV inside the conduction band. The energy of so spread an electron depends on the cell. At its one k-point, the perfect crystal's lowest empty level lies 1.07 eV above the conduction-band bottom, and the electron gains up to 0.10 eV by exchange with itself."]}, "run_times": {"this_property": ["Our DFT code, r²SCAN single point, 2 runs (12 atoms): 14 s (36 k-points) and 27 s (120 k-points) on 4 vCPUs (AMD EPYC).", "Our DFT code, r²SCAN single point with band energies (12 atoms, 72 k-points, bands at 84 k-points): 18 s on 16 vCPUs (AMD EPYC).", "Our DFT code, r²SCAN single point with band energies (12 atoms, 72 k-points, bands at 4 k-points): 24 s on 4 vCPUs (AMD EPYC).", "Our DFT code, HSE06 single point (12 atoms, 60 k-points): 1.8 min on 16 vCPUs (AMD EPYC).", "Our DFT code, r²SCAN single point with band energies (12 atoms, 64 k-points, bands at 4 k-points): 17 s on 4 vCPUs (AMD EPYC).", "Our DFT code, r²SCAN DFPT Γ-point phonons, permittivity and Born charges with their ground state (12 atoms, 72 k-points, further k-points of its own for the field's response): 1.8 min on 16 vCPUs (AMD EPYC).", "pydefect, finite-size charge corrections, 12 runs: 2 to 3 s each on 4 vCPUs, summing to 25 s.", "Its runs, timed or not, include those on the perfect crystal, and the semilocal search for the defect's structures."]}}